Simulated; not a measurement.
{"property": "binding energies and charge levels of a defect pair", "host": "anatase TiO₂", "formula": "TiO2", "space_group": "I4_1/amd", "defect": "N on a site of O next to a vacancy of O", "symbol": "N_O–v_O", "method": "The defects' values and the gaps are calculated by DFT, and not measured. The main ones are the hybrid HSE06's, with r²SCAN's beside them where those were obtained. The program is the DFT code, a plane-wave PAW code, at 420 eV, with one mean-value k-point in each supercell. In every functional the cell is held at r²SCAN's lattice, and the host's sites and the distances between them are r²SCAN's. At each charge r²SCAN relaxed many starts in the small cell (sites, bonds made or broken, spins and random moves), and the best of those in the main cell. HSE06 then relaxed the best few at the charges that might be stable, with further starts where a carrier might settle on one atom. Charged cells have Kumagai and Oba's correction (Phys. Rev. B 89, 195205), by our own code, with the static permittivity. Band edges are the perfect crystal's in the same functional, a hybrid's from a coarse mesh plus r²SCAN's change to a fine one, and they aren't shifted to the measured gap. As a check of the size, r²SCAN's lowest structures were relaxed again in the large cell. There is no spin–orbit coupling, dispersion term or vibrational energy. Each run's spin is collinear and fixed. Open shells with no net spin were tried only on dangling bonds in a covalent crystal, or where some moments had turned over by themselves. Holes on separate anions were mostly tried only with parallel spins, so their net spin is undecided.", "known_error": "Against 60 measured levels of pairs, most of them in Si and none a deep one in an oxide, this method's HSE06 missed by 0.09 eV on average and by at most 0.42, so close levels or spins may be in the wrong order, and 14 of the 60 came out metastable or at or beyond a band's edge. Against 18 measured binding energies HSE06 missed by 0.21 eV on average and by at most 0.74, nearly always binding too strongly. Other functionals' values weren't checked against measurements. Levels in wide-gap oxides and nitrides are probably less sure, since they move with the share of exact exchange. The large cell moved about 95% of r²SCAN's levels and bindings by 0.09 eV or less, though it tends to move a layered host's further. Searching 61 defects again, with three times the random moves, found a lower state in HSE06 for 5 of them, by 0.2 to 0.5 eV, and at 7 of 183 stable charges.", "definitions": "The two parts are nearest neighbours of their kinds of site, and an interstitial lies beside its partner or on an atom beside it. A binding energy is the separate parts' energy less the pair's, so it's positive where they attract. At a fixed charge the parts share it in the cheapest way that their counted states allow, which may leave a hole (h⁺) or an electron (e⁻) to the crystal. At a given Fermi level each has its own stable charge, and electrons come and go at that level. A neutral defect is the lowest of its neutral state and its charged ones with their carriers given to the crystal, at the band's edge or self-trapped. Each charge has the lowest sites, shape and spin that were found for it, so a level may join states on unlike sites. Levels are thermodynamic. Stable charges, structures and unlabelled values are HSE06's. A level at or just beyond an edge is of a localised state, and may lie inside the real gap, above all where HSE06's is too narrow. Another functional's values are for the same charges, from its own valence band, and may lie outside its own gap. They're left out where no such state was obtained in it, or its lowest isn't counted. A state isn't counted if a carrier has over 30% of its weight spread on the far half of the atoms, so shallow, hydrogen-like levels are missing, and such a donor or acceptor shows as charged across the gap. Nor is one in which the host breaks down at an extreme charge, by joining its anions with more holes than the parts bring or by further atoms leaving their sites, though most that have a milder charge's shape do count, as do most pairs with v_O at +2. Such states weren't searched in full. A state's energy is its cell's less the perfect cell's, with its electrons exchanged at the valence band's top and no reservoir for its atoms. Its nearest atoms are in Å from its middle. An atom's moment is the spin in its share of the cell, which can be a neighbour's dangling bond's. A small v is a vacancy.", "notes_with_values_in_HSE06_unless_they_name_another_method": ["Some of these results are doubtful; see the notes after them."], "band_gap_eV": {"HSE06": 3.65, "r2SCAN": 2.53}, "binding_energies": {"at_fixed_charge": [{"reaction": "N_O(+5) + v_O(+2) → N_O–v_O(+7)", "binding_eV": {"HSE06": -0.35, "r2SCAN": -0.31, "r2SCAN_in_the_large_cell": -0.42}}, {"reaction": "N_O(-1) + v_O(+2) → N_O–v_O(+1)", "binding_eV": {"HSE06": 0.15, "r2SCAN": 0.35, "r2SCAN_in_the_large_cell": 0.37}}], "by_fermi_level_in_HSE06": [{"fermi_level": "the host's own trapped hole's", "reaction": "N_O(+7) + v_O(+2) + 2 e⁻ → N_O–v_O(+7)", "doubt": "Undecided, since in HSE06 it would move by -0.4 eV with the rearranged states that aren't counted.", "binding_eV": {"HSE06": -2.19}}, {"fermi_level": "mid-gap", "reaction": "N_O(+5) + v_O(+2) → N_O–v_O(+7)", "binding_eV": {"HSE06": -0.35}}, {"fermi_level": "the conduction band's bottom", "reaction": "N_O(-1) + v_O(+2) → N_O–v_O(+1)", "binding_eV": {"HSE06": 0.15}}], "between_neutral_defects_in_HSE06": {"binding_eV": {"HSE06": 2.12}, "with_their_carriers_in_the_crystal": ["N_O–v_O(+1)", "v_O(+2)"]}, "further_apart_in_r2SCAN": {"charge": 1, "about": "Some pairings beyond nearest neighbours, on the nearest pair's kinds of site, each relaxed once at its spin, with no search. A negative energy means that it's bound more strongly.", "pairings": [{"sites_apart_Å": 3.73, "energy_above_the_nearest_pair_eV": {"r2SCAN": 0.26}}, {"sites_apart_Å": 3.73, "energy_above_the_nearest_pair_eV": {"r2SCAN": 0.27}}, {"sites_apart_Å": 3.78, "energy_above_the_nearest_pair_eV": {"r2SCAN": -0.06}}, {"sites_apart_Å": 3.78, "energy_above_the_nearest_pair_eV": {"r2SCAN": 0.29}}, {"sites_apart_Å": 3.97, "energy_above_the_nearest_pair_eV": {"r2SCAN": 0.13}}, {"sites_apart_Å": 4.51, "energy_above_the_nearest_pair_eV": {"r2SCAN": 0.29}}]}}, "stable_charges_in_HSE06": [7, 1], "charge_transition_levels": [{"transition": "(+7/+1)", "above_valence_band_eV": {"HSE06": 2.03, "r2SCAN": 1.2, "r2SCAN_in_the_large_cell": 1.18}, "below_conduction_band_in_HSE06_eV": 1.62}], "levels_of_metastable_charges_between": [{"transition": "(+7/+6)", "above_valence_band_eV": {"HSE06": 2.16, "r2SCAN": 1.31}, "below_conduction_band_in_HSE06_eV": 1.49}, {"transition": "(+6/+5)", "above_valence_band_eV": {"HSE06": 2.54, "r2SCAN": 1.4}, "below_conduction_band_in_HSE06_eV": 1.1}, {"transition": "(+5/+4)", "above_valence_band_eV": {"HSE06": 1.7, "r2SCAN": 1.17}, "below_conduction_band_in_HSE06_eV": 1.95}, {"transition": "(+4/+3)", "above_valence_band_eV": {"HSE06": 2.16, "r2SCAN": 1.48}, "below_conduction_band_in_HSE06_eV": 1.49}, {"transition": "(+3/+2)", "above_valence_band_eV": {"HSE06": 1.83, "r2SCAN": 0.82}, "below_conduction_band_in_HSE06_eV": 1.82}, {"transition": "(+2/+1)", "above_valence_band_eV": {"HSE06": 1.8, "r2SCAN": 1.02}, "below_conduction_band_in_HSE06_eV": 1.85}], "parts_alone": {"N_O": {"stable_charges_in_HSE06": [7, 5, -1], "charge_transition_levels": [{"transition": "(+7/+5)", "above_valence_band_eV": {"HSE06": 1.42, "r2SCAN": 0.59, "r2SCAN_in_the_large_cell": 0.5}, "below_conduction_band_in_HSE06_eV": 2.22}, {"transition": "(+5/-1)", "above_valence_band_eV": {"HSE06": 2.12, "r2SCAN": 1.31, "r2SCAN_in_the_large_cell": 1.31}, "below_conduction_band_in_HSE06_eV": 1.53}], "levels_of_metastable_charges_between": [{"transition": "(+7/+6)", "above_valence_band_eV": {"HSE06": 1.9, "r2SCAN": 1.02, "r2SCAN_in_the_large_cell": 0.95}, "below_conduction_band_in_HSE06_eV": 1.74}, {"transition": "(+6/+5)", "above_valence_band_eV": {"HSE06": 0.94, "r2SCAN": 0.16, "r2SCAN_in_the_large_cell": 0.05}, "below_conduction_band_in_HSE06_eV": 2.71}, {"transition": "(+5/+4)", "above_valence_band_eV": {"HSE06": 2.27, "r2SCAN": 1.37, "r2SCAN_in_the_large_cell": 1.41}, "below_conduction_band_in_HSE06_eV": 1.38}, {"transition": "(+4/+3)", "above_valence_band_eV": {"HSE06": 2.41, "r2SCAN": 1.52, "r2SCAN_in_the_large_cell": 1.49}, "below_conduction_band_in_HSE06_eV": 1.24}, {"transition": "(+3/+2)", "above_valence_band_eV": {"HSE06": 1.83, "r2SCAN": 1.21, "r2SCAN_in_the_large_cell": 1.17}, "below_conduction_band_in_HSE06_eV": 1.82}, {"transition": "(+2/+1)", "above_valence_band_eV": {"HSE06": 2.68, "r2SCAN": 1.79}, "below_conduction_band_in_HSE06_eV": 0.96}, {"transition": "(+1/0)", "above_valence_band_eV": {"HSE06": 1.83, "r2SCAN": 0.98}, "below_conduction_band_in_HSE06_eV": 1.82}, {"transition": "(0/-1)", "above_valence_band_eV": {"HSE06": 1.68, "r2SCAN": 0.99, "r2SCAN_in_the_large_cell": 1.0}, "below_conduction_band_in_HSE06_eV": 1.97}]}, "v_O": {"stable_charges_in_HSE06": [2], "charge_transition_levels": []}}, "states": [{"method": "HSE06", "charge": 7, "stable_for_fermi_levels_eV": [0.0, 2.03], "net_spin_μB": 0, "structure": "One N lies between the sites, with 2 O at 1.24 to 1.25 Å and 1 Ti at 2.76 Å. A 3-fold site of O is empty, 2.09 Å from the N. A 3-fold site of O is empty, 2.09 Å from the N. The two empty sites are 2.79 Å apart. Of the host's other atoms, these have drawn apart: O–Ti from 1.93 to 3.04 Å, O–Ti from 1.93 to 2.94 Å, Ti–O from 1.99 to 2.68 Å and Ti–O from 1.99 to 2.70 Å.", "energy_eV": {"HSE06": 737.339}, "of_which_Kumagai_Oba_correction_eV": 1.143, "nearest_atoms": ["N 0.74 0.73 0.01", "O 1.96 0.51 0.01", "O 0.53 1.96 -0.01", "O -0.67 -1.27 -1.49", "O -1.25 -0.71 1.50", "Ti -1.31 0.73 2.61", "Ti 0.75 -1.36 -2.62", "Ti -1.60 -1.58 -0.02", "Ti -1.51 2.74 -0.06", "Ti 2.77 -1.50 0.05", "O -1.36 2.38 1.80", "O 2.40 -1.38 -1.81"], "next_state_found": {"method": "HSE06", "higher_by_eV": {"HSE06": 0.38}, "net_spin_μB": 0, "structure": "One N lies between the sites, with 2 O at 1.23 to 1.24 Å and 2 Ti at 2.60 to 2.63 Å. A 3-fold site of O is empty, 1.40 Å from the N. A 3-fold site of O is empty, 2.48 Å from the N. The two empty sites are 3.78 Å apart. Of the host's other atoms, these have drawn apart: Ti–O from 1.99 to 2.77 Å and Ti–O from 1.99 to 2.74 Å."}}, {"method": "HSE06", "charge": 6, "stable_for_fermi_levels_eV": null, "net_spin_μB": 1, "structure": "One N lies between the sites, with 2 O at 1.35 Å and 1 Ti at 2.72 Å. A 3-fold site of O is empty, 2.04 Å from the N. A 3-fold site of O is empty, 2.07 Å from the N. The two empty sites are 2.79 Å apart. Of the host's other atoms, these have drawn apart: O–Ti from 1.93 to 2.88 Å and O–Ti from 1.93 to 2.71 Å. Its largest moments, in μB, are 0.68 on N, 0.12 on O and 0.12 on O.", "energy_eV": {"HSE06": 739.495}, "of_which_Kumagai_Oba_correction_eV": 0.724}, {"method": "HSE06", "charge": 5, "stable_for_fermi_levels_eV": null, "net_spin_μB": 2, "structure": "One O lies between the sites, with 1 N at 1.22 Å, 2 Ti at 2.18 to 2.46 Å and 4 O at 2.54 to 2.73 Å. One N lies 0.53 Å from a 3-fold site of O, with 1 O at 1.22 Å and 3 Ti at 2.23 to 2.47 Å. A 3-fold site of O is empty, 4.03 Å from the O and 4.96 Å from the N. A 3-fold site of O is empty, 1.25 Å from the O and 2.41 Å from the N. The two empty sites are 3.05 Å apart. Those two atoms are 1.22 Å apart. Of the host's other atoms, these have drawn apart: O–Ti from 1.93 to 2.86 Å and O–Ti from 1.93 to 2.61 Å. Its largest moments, in μB, are 1.12 on N and 0.59 on O.", "energy_eV": {"HSE06": 742.039}, "of_which_Kumagai_Oba_correction_eV": 0.499}, {"method": "HSE06", "charge": 4, "stable_for_fermi_levels_eV": null, "net_spin_μB": 1, "structure": "One N lies between the sites, with 1 O at 1.30 Å and 2 Ti at 1.92 to 2.02 Å. One O lies between the sites, with 1 N at 1.30 Å and 1 Ti at 1.98 Å. A 3-fold site of O is empty, 1.31 Å from the N and 2.12 Å from the O. A 3-fold site of O is empty, 2.40 Å from the N and 1.18 Å from the O. A 3-fold site of O is empty, 1.21 Å from the N and 1.87 Å from the O. Those two atoms are 1.30 Å apart. Its largest moments, in μB, are 0.55 on N and 0.39 on O.", "energy_eV": {"HSE06": 743.741}, "of_which_Kumagai_Oba_correction_eV": 0.287}, {"method": "HSE06", "charge": 3, "stable_for_fermi_levels_eV": null, "net_spin_μB": 0, "structure": "One O lies between the sites, with 1 N at 1.48 Å and 2 Ti at 1.89 to 2.14 Å. One N lies on a 3-fold site of O, with 1 O at 1.48 Å and 3 Ti at 1.93 to 2.19 Å. A 3-fold site of O is empty, 1.48 Å from the O and 2.32 Å from the N. A 3-fold site of O is empty, 1.89 Å from the O and 3.01 Å from the N. The two empty sites are 2.79 Å apart. Those two atoms are 1.48 Å apart. Of the host's other atoms, these have drawn apart: O–Ti from 1.93 to 2.88 Å.", "energy_eV": {"HSE06": 745.897}, "of_which_Kumagai_Oba_correction_eV": 0.093}, {"method": "HSE06", "charge": 2, "stable_for_fermi_levels_eV": null, "net_spin_μB": 1, "structure": "One N lies on a 3-fold site of O, with 3 Ti at 1.97 to 2.24 Å. A 3-fold site of O is empty, 2.19 Å from the N. Its largest moments, in μB, are 0.87 on N.", "energy_eV": {"HSE06": 747.727}, "of_which_Kumagai_Oba_correction_eV": 0.016}, {"method": "HSE06", "charge": 1, "stable_for_fermi_levels_eV": [2.03, 3.65], "net_spin_μB": 0, "structure": "One O lies between the sites, with 2 Ti at 1.79 to 1.80 Å. One N lies on a 3-fold site of O, with 3 Ti at 1.89 to 1.90 Å. A 3-fold site of O is empty, 1.12 Å from the O and 4.73 Å from the N. A 3-fold site of O is empty, 1.34 Å from the O and 2.67 Å from the N. The two empty sites are 2.46 Å apart. Those two atoms are 3.73 Å apart.", "energy_eV": {"HSE06": 749.526}, "of_which_Kumagai_Oba_correction_eV": -0.002, "nearest_atoms": ["O 0.46 0.74 -0.46", "N -1.37 -2.05 1.22", "Ti 0.46 1.84 0.95", "Ti 0.45 -0.52 -1.74", "Ti 0.44 -2.48 0.94", "Ti -3.23 -2.16 0.83", "Ti -1.44 -2.10 3.12", "Ti 0.45 3.79 -1.68", "O 0.49 -2.19 -1.01", "O 0.46 3.51 0.25", "O 0.50 -2.28 2.87", "O -3.33 -2.17 2.80"]}, {"method": "HSE06", "charge": 0, "stable_for_fermi_levels_eV": null, "net_spin_μB": 1, "structure": "One N lies on a 3-fold site of O, with 3 Ti at 1.90 Å. A 3-fold site of O is empty, 2.67 Å from the N. Of the host's other atoms, these have drawn apart: O–Ti from 1.93 to 3.00 Å. Its largest moments, in μB, are 0.76 on Ti.", "energy_eV": {"HSE06": 753.329}, "of_which_Kumagai_Oba_correction_eV": 0}, {"method": "HSE06", "charge": -1, "stable_for_fermi_levels_eV": null, "net_spin_μB": 0, "structure": "One N lies on a 3-fold site of O, with 3 Ti at 1.86 to 1.91 Å. A 3-fold site of O is empty, 3.06 Å from the N.", "energy_eV": {"HSE06": 757.749}, "of_which_Kumagai_Oba_correction_eV": 0.058}], "search": {"charges_tried": [-3, -2, -1, 0, 1, 2, 3, 4, 5, 6, 7, 8], "r2SCAN_relaxations_in_the_small_cell": 636, "r2SCAN_relaxations_in_the_main_cell": 93, "HSE06_relaxations": 43}, "host_crystal": {"lattice": "relaxed in r²SCAN", "primitive_cell_Å": ["-3.7778 0.0000 0.0000", "0.0000 -3.7778 0.0000", "1.8889 1.8889 4.7916"], "atoms_Å": ["Ti 0.0000 -0.9445 1.1979", "Ti -1.8889 -0.9445 3.5937", "O 0.0000 -2.8334 0.7885", "O -1.8889 0.9445 4.0031", "O 0.0000 -0.9445 3.1843", "O -1.8889 -0.9445 1.6073"], "static_permittivity_in_r2SCAN_xx_yy_zz": [57.0, 57.0, 27.0], "supercells": {"small": {"atoms": 72, "nearest_image_Å": 9.6}, "main": {"atoms": 162, "nearest_image_Å": 12.8, "matrix": [[2, -1, 2], [1, -2, -2], [4, 1, 1]], "k_point": [0.23, -0.23, -0.208]}, "large": {"atoms": 324, "nearest_image_Å": 16.5}}}, "notes_on_the_results": {"notes_with_values_in_HSE06_unless_they_name_another_method": ["N_O–v_O(+7) fits a point charge poorly, so its correction may be off by 0.3 eV, by a rough estimate.", "N_O–v_O(+1) was, in HSE06, 0.19 eV lower with its parts further apart, which isn't counted.", "N_O(+7) has more of the host's atoms off their sites than at -1, so its further carriers may be held by the rearranged host as much as by the defect.", "N_O(+7) fits a point charge poorly, so its correction may be off by 0.2 eV, by a rough estimate.", "N_O(+7) has a state in which atoms of the host have joined or left their sites, which isn't counted, whether the host or a guest holds the further holes. It would lie under the less positive charges for a Fermi level below 1.62 eV. The state that is given lies 0.39 eV above it.", "The search of N_O–v_O went no further than +8, its own limit, though its parts alone reach +9 in all, so near the valence band a level may be missing and the binding too weak.", "In HSE06 the host traps a hole by itself, 0.51 eV from the band's edge, so a further one that a defect holds no more than 0.05 eV deeper isn't counted."]}, "run_times": ["search of many r²SCAN relaxations, four at a time, in the small cell, 16 runs (71 to 72 atoms): 358 to 2,702 s each on 16 vCPUs (AMD EPYC).", "r²SCAN relaxation, in the main cell, 100 runs: 55 to 536 s each on 8 vCPUs (AMD EPYC, Intel Xeon).", "HSE06 band edges, in the primitive cell (6 atoms): 9 s on 32 vCPUs (AMD EPYC).", "r²SCAN band edges, in the primitive cell, 2 runs (6 atoms): 6 to 23 s each on 32 vCPUs (AMD EPYC).", "HSE06 relaxation, in the main cell, 44 runs: 6 to 32 s each on one H100.", "HSE06 relaxation, in the main cell, which ended unfinished, 2 runs: 40 to 42 s each on one H100.", "r²SCAN relaxation, in the large cell, 5 runs: 5 to 20 s each on one H100."]}